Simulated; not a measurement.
{"formula": "MgS", "space_group": "R3m", "property": "Bader charges", "method": {"name": "r²SCAN, with Bader's analysis of the density", "program": "our DFT code", "known_error": "In our tests on over 100 crystals, our DFT code's and VASP's mean charges of an element differed by 0.01 e in the median, and by about 0.3 e at most, in perchlorates, where our DFT code's match a calculation with all the electrons."}, "notes": ["A Bader charge is not an oxidation state: in a salt it's usually smaller, and in an alloy it also counts how the atoms share the space.", "Our own script averages the atoms' charges, and gives any maximum of the density on a bond between two like atoms of a non-metal or metalloid to those atoms.", "The remaining notes are on the crystal's structure and ground state.", "The gap in r²SCAN is typically 20 to 30% too narrow, by our tests."], "structure": {"cell": {"a": 4.022, "c": 48.572}, "sites": [["Mg", "3a", 0, 0, 0], ["Mg", "3a", 0, 0, 0.1332], ["Mg", "3a", 0, 0, 0.2663], ["Mg", "3a", 0, 0, 0.3999], ["Mg", "3a", 0, 0, 0.5331], ["S", "3a", 0, 0, 0.0505], ["S", "3a", 0, 0, 0.1837], ["S", "3a", 0, 0, 0.317], ["S", "3a", 0, 0, 0.4505], ["S", "3a", 0, 0, 0.5836]], "relaxed_in": "r²SCAN", "starting_structure": "a calculated one from the Alexandria database"}, "values": {"mean_charges_e": {"Mg": 1.68, "S": -1.68}, "mean_basin_volumes_Å3": {"Mg": 6.3, "S": 39.0}}, "ground_state": {"method": "r²SCAN", "program": "our DFT code", "energy_above_hull_meV_per_atom": 24, "magnetic_order": "none"}, "notes_on_the_results": {"notes": ["The remaining notes are on the crystal's structure and ground state.", "The crystal lies 24 meV per atom above another structure of this formula, a measured one (COD 9008672) in space group Fm-3m."]}, "run_times": {"this_property": ["Our DFT code, r²SCAN single point with Bader charges (10 atoms, 196 k-points): 11 s on 4 vCPUs (AMD EPYC)."]}}